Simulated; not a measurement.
{"formula": "Ag8GeS6", "space_group": "Pna2_1", "property": "an insulator's quasiparticle gap, with spin–orbit coupling", "method": {"name": "G₀W₀ with spin–orbit coupling, starting from the crystal as relaxed in r²SCAN", "program": "dft", "run_in": "G₀W₀ with spin–orbit coupling", "as_run": ["G₀W₀ from r²SCAN, by the DFT code, on the structure that r²SCAN relaxed in the DFT code, with the screening's full dependence on frequency and without phonons. Each band edge is then moved as spin–orbit coupling moves it in r²SCAN."], "by_quantity": ["band gap, least direct gap: G₀W₀ from r²SCAN, plus r²SCAN's shift by spin–orbit coupling"], "in_general": "One step of many-body perturbation theory corrects the band edges, usually r²SCAN's. With elements beyond Ni, each then moves as spin–orbit coupling moves it in r²SCAN. Excitons and phonons are left out. On 23 heavy-atom crystals it missed measured gaps by 0.2 eV on average and 0.9 at worst, mostly too wide. Beyond those, CsF's was 0.8 too narrow. Those tests extrapolated the basis, where this calculation takes the DFT code's correction for it, and their errors needn't hold where compact d or f levels form a band edge. The DFT code calculates the quasiparticle levels, and r²SCAN's with and without the coupling. Our own scripts extrapolate the first in k-points, apply the DFT code's correction for the incomplete basis, interpolate them onto the crystal's denser bands, and add the coupling's effect.", "caveats": ["No parameter was fitted to measurement, but r²SCAN is G₀W₀'s usual start here because it came nearest to measured gaps in tests, which may have included this crystal."]}, "notes": ["G₀W₀ from r²SCAN, by the DFT code, on the structure that r²SCAN relaxed in the DFT code, with the screening's full dependence on frequency and without phonons. Each band edge is then moved as spin–orbit coupling moves it in r²SCAN."], "caution": "Some of these results are doubtful; see the notes after them.", "structure": {"cell": {"a": 15.187, "b": 7.489, "c": 10.618}, "sites": [["Ag", "4a", 0.0137, 0.0175, 0], ["Ag", "4a", 0.059, 0.2337, 0.2236], ["Ag", "4a", 0.0683, 0.5725, 0.9048], ["Ag", "4a", 0.0911, 0.6064, 0.5825], ["Ag", "4a", 0.1324, 0.2698, 0.7582], ["Ag", "4a", 0.2234, 0.0057, 0.9714], ["Ag", "4a", 0.2305, 0.8765, 0.5755], ["Ag", "4a", 0.2407, 0.6353, 0.7945], ["Ge", "4a", 0.1234, 0.7317, 0.2372], ["S", "4a", 0.004, 0.7274, 0.1164], ["S", "4a", 0.1139, 0.8259, 0.7549], ["S", "4a", 0.1204, 0.2709, -0.0056], ["S", "4a", 0.1217, 0.4942, 0.3631], ["S", "4a", 0.1276, 0.9727, 0.3612], ["S", "4a", 0.2402, 0.7286, 0.1125]], "relaxed_in": "r²SCAN", "starting_structure": "a measured one from the Crystallography Open Database"}, "values": {"band_gap_by_G₀W₀_plus_r²SCAN's_shift_by_spin–orbit_coupling_in_eV": 1.62, "least_direct_gap_by_G₀W₀_plus_r²SCAN's_shift_by_spin–orbit_coupling_in_eV": 1.62, "excess_of_the_least_direct_gap_over_the_band_gap_by_G₀W₀_plus_r²SCAN's_shift_by_spin–orbit_coupling_in_eV": 0}, "notes_on_the_results": {"notes": ["Band gap in G₀W₀, with spin–orbit coupling: 1.62 eV, direct, at Γ. Without the coupling the band gap is 1.63 eV. The steps and the error that follow are of that gap.", "In r²SCAN, G₀W₀'s two edge states lie 0.95 eV apart. With bare exact exchange in place of r²SCAN's exchange and correlation they would lie 7.2 eV apart, so screening takes back 5.5 eV. The quasiparticles' weights Z are 0.76 at the top and 0.78 at the bottom.", "Convergence: 8 k-points, with the screening and the empty bands cut off at 100 eV, give an unconverged 1.37 eV between the final edge states. Extrapolating the mesh, from 4 and 8 points, changes that by +0.02 eV. The DFT code's own correction for the incomplete basis, taken from two further runs on that finer mesh, one without it and one with it and with the program's own choice of bands and screening cutoff, changes those states' separation by +0.24 eV. The numerical error is about ±0.25 eV, mostly from the basis. That error's share from the basis isn't measured for this crystal, but is taken as 40% of the correction, and at least 0.25 eV.", "The compact d levels of Ag converge very slowly with the basis in GW, so where they form a band edge, the gap rests on the DFT code's correction for that basis, and may be off by a few tenths of an eV."], "on_the_method": {"caveats": ["The compact d levels of Ag converge very slowly with the basis in GW, so where they form a band edge, the gap rests on the DFT code's correction for that basis, and may be off by a few tenths of an eV.", "The numerical error is about ±0.25 eV, mostly from the basis. That error's share from the basis isn't measured for this crystal, but is taken as 40% of the correction, and at least 0.25 eV."], "uncertainty_of_the_calculation": {"band gap": "0.25 eV"}}}, "run_times": {"this_calculation": ["G₀W₀@r²SCAN quasiparticle energies with their ground state (60 atoms, 2 k-points, 3,146 bands, 100 eV screening cutoff): 93 s on 16 vCPUs (AMD EPYC).", "G₀W₀@r²SCAN quasiparticle energies with their ground state, 2 runs (60 atoms, 3,146 bands, 100 eV screening cutoff): 8.2 min (4 k-points) and 17 min (8 k-points) on 60 vCPUs (Intel Xeon).", "G₀W₀@r²SCAN quasiparticle energies without the basis correction, with their ground state (60 atoms, 8 k-points, 3,146 bands, 100 eV screening cutoff): 12 min on 60 vCPUs (Intel Xeon).", "G₀W₀@r²SCAN quasiparticle energies with the basis correction, with their ground state (60 atoms, 8 k-points, 1,946 bands, 100 eV screening cutoff): 2.3 min on 60 vCPUs (Intel Xeon).", "r²SCAN single point with band energies (60 atoms, 24 k-points, bands at 1 k-point): 47 s on 16 vCPUs (AMD EPYC).", "r²SCAN+SOC single point with band energies (60 atoms, 12 k-points, with a search for the band edges over many further k-points): 4.9 min on 16 vCPUs (Intel Xeon).", "Together these used 42 vCPU-hours."]}}